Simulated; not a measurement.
{"formula": "PbTh2N2", "space_group": "I4/mmm", "property": "plasma frequency and Fermi velocity", "method": {"name": "r²SCAN", "program": "The DFT code and BoltzTraP2 26.3.1", "known_error": "In our tests on 28 metals, its plasma frequencies missed the measured ones by 13% in the median and were mostly too high, most of all in the magnets Fe and FeSn, at 1.7 and 2.6 times the measured."}, "notes": ["BoltzTraP2 interpolated the bands from 2621 irreducible k-points. The sums over the Fermi surface are at 300 K, without spin–orbit coupling. The plasma frequency is Drude's, unscreened. All electrons are taken to have one mean free path λ, which isn't calculated. Correlations that make electrons heavier are left out.", "These are the figures of the magnetic order that is given, and can change much with that order."], "caution": "The crystal's structure or ground state is in some doubt; see the notes after the results.", "values": {"plasma_frequency_eV": 2.61, "rms_fermi_velocity_1e5_m_per_s": 4.18, "resistivity_times_mean_free_path_1e-16_ohm_m2": 35.9, "lowest_plasma_frequency_eV": 1.2, "highest_plasma_frequency_eV": 3.08, "resistivity_times_mean_free_path_along_best_axis_1e-16_ohm_m2": 27.8, "resistivity_times_mean_free_path_along_worst_axis_1e-16_ohm_m2": 84.8}, "structure": {"cell": {"a": 4.036, "c": 14.776}, "sites": [["Pb", "2a", 0, 0, 0], ["Th", "4e", 0, 0, 0.3285], ["N", "4d", 0, 0.5, 0.25]], "relaxed_in": "r²SCAN", "starting_structure": "a calculated one from the Alexandria database"}, "ground_state": {"method": "r²SCAN", "program": "dft", "energy_above_hull_meV_per_atom": 0, "magnetic_order": "antiferromagnetic", "kind_of_order_is_decided_in_this_method": false}, "notes_on_the_results": {"notes": ["The plasma frequency is 3.08 eV in the ab plane and 1.20 along c, with a root mean square of 2.61. On their own k-mesh, these sums have 0.36 states per eV and atom at the Fermi level.", "The resistivity times λ is 27.8 × 10⁻¹⁶ Ω m² in the ab plane and 84.8 along c, with a harmonic mean of 35.9.", "The remaining notes are on the crystal's structure and ground state.", "The magnetic order is undecided, since the lowest states are too close to rank with confidence. Only some starts reach its moments, and DFT often gives such a metal moments that the real one lacks, so this one's may not be real.", "Spin–orbit coupling takes the ground state's density of states at the Fermi level from 0.32 to 0.26 per eV per atom.", "The moments vanish in a run with spin–orbit coupling, so the magnetic order that is given may exist only without it."]}, "run_times": {"this_property": ["r²SCAN single point with band energies, 12 runs (10 atoms, 400 k-points, spin-polarised): from 25 s (bands at 62 k-points) to 1.8 min (bands at 873 k-points) on 16 vCPUs, summing to 10 min.", "BoltzTraP2, band interpolation and Boltzmann transport, 5 runs (10 atoms, 12 bands): from 6 s (62 irreducible k-points) to 40 s (2,621 irreducible k-points) on 4 vCPUs, summing to 74 s.", "Together these used 2.7 vCPU-hours."]}}